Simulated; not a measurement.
{"step": "Zn(C2H5)2* + WF6* → Zn(C2H5)2F* + WF5*", "face": "W(110)", "about": "Part of a network of reactions for the thermal atomic layer deposition of W on itself. The slab was cut from the crystal at rev-vdW-DF2's lattice (a = 3.172 Å), and is 6.7 Å thick, with its lowest 50% of atoms held. In rev-vdW-DF2's tests of this slab with Cl, CO and an adatom, a finer k-mesh than the energies' moved an energy of adsorption by up to 0.04 eV (2.1%), a wider cell (where the site was the same) by 0.010 eV (0.5%), and more held layers by 0.02 eV (0.8%), where the percentages are of those energies' mean size.", "method": "Plane-wave PAW DFT in our DFT code. rev-vdW-DF2 made the structures and vibrations, from starts that learned potentials proposed, and r²SCAN+rVV10, optB88-vdW and RPBE are single points on those structures. optB88-vdW is close kin to rev-vdW-DF2, so their agreement shows little, and RPBE has no dispersion, so it binds large fragments too weakly. A star marks what is adsorbed. Each fragment is alone in its cell on a clean face, where a film that grows is crowded and rough. Energies are electronic, with no zero-point energy unless they say so. The slab is W64, with its lowest 32 atoms held, in a cell of 1.14 nm² by 25 Å, with a dipole correction. Its k-mesh is 3×3 for structures and 3×3 for energies, which are extrapolated from a Gaussian smearing of 0.2 eV. Each energy had a search for lower electronic states. rev-vdW-DF2's also tested for a magnet, and the other methods have spin only where it found one. Reactants and products are each at their lowest found, and apart, from runs that aren't among those timed here. For a metal complex that any cycle doses, a whole silane, H2, O2, O3 and N2O, that is only among the forms in which it lands from the gas.", "search": "The learned potential PET-MAD began 36 scans and 80 guesses with the bonds half made, and refined the lowest.", "known_errors": ["Against 9 binding energies of H, O and small molecules on Ru, Rh and Ir, derived from measurements, the mean absolute error was 0.33 eV (29% of the mean size) in rev-vdW-DF2, 0.49 (43%) in r²SCAN+rVV10, 0.33 (29%) in optB88-vdW and 0.29 (25%) in RPBE. In rev-vdW-DF2, all of them were too strong. RPBE's error is mostly that of NH₃ and two alkanes, which it binds too weakly or not at all. In rev-vdW-DF2, 7 differences between them of over 0.2 eV (0.61 on average) were 25% off, and 100% had the right sign. So rev-vdW-DF2 missed our pass mark (0.2 eV and 25%, with differences under 50% off and 85% right in sign). Trends between faces are barely tested. No measured case had a halogen, a precursor or a large ligand, or was on Mo or a compound.", "In all 26 whole reactions that were checked against tabulated enthalpies (of metal halides, carbonyls and RuO₄), all four methods put the way from the gaseous precursor to the film too far uphill, by a mean 1.6 to 1.9 eV a molecule (47% to 57% of the mean size). Their spread doesn't show this error, and how it's shared among the steps is unknown.", "A random 162 steps were searched again on PET-MAD alone, about three times as hard and from another seed. In rev-vdW-DF2 its top was over 0.1 eV lower (about 14% of a typical barrier) in 24, and that much higher in 11. Only 10 of the lower ones were converged saddles that lead to the products, and those were at most 0.5 eV lower.", "As a test of the program alone, VASP made r²SCAN+rVV10 single points on the same structures for 1099 steps of smaller fragments without spin. Its barriers differed from our DFT code's by a mean 0.004 eV (0.6% of their mean size), and by at most 0.03."], "outcome": "Its barrier is unknown, which doesn't show that the step is slow. The search with the potential found no path from these reactants to these products.", "reaction_energy_eV": {"rev-vdW-DF2": -1.78, "r²SCAN+rVV10": -1.92, "optB88-vdW": -1.68, "RPBE": -1.31, "range": "0.61 eV, 36% of their mean size (0.24 eV without RPBE)", "signs": "agree"}, "notes": ["WF6* is taken as it lands from the gas, with no full bond from its W to the slab. A form with one may be much lower, and may be the one in which it lands on another face."], "run_times": ["a search for a fragment's poses with the learned potential PET-MAD (115 atoms): 1,599 s on 16 vCPUs (AMD EPYC).", "a search for a step's saddles with the learned potential PET-MAD (122 atoms): 2,748 s on 16 vCPUs (AMD EPYC)."]}